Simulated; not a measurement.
{"formula": "Al2CS", "space_group": "I-42d", "property": "lattice thermal conductivity", "of": {"temperature_K": 600}, "method": {"name": "the phonons' Boltzmann equation with three-phonon, four-phonon and isotope scattering, and wave-like tunnelling between branches, on forces from r²SCAN", "program": "The DFT code, phono3py 4.13 and FourPhonon 1.3, with our own scripts for the force constants", "known_error": "In our test of r²SCAN near 300 K on 44 crystals that are bonded in three dimensions, it lay typically 13% above single crystals' measured values and 50% above polycrystals', and one in ten was off by a factor of 2."}, "notes": ["The crystal is taken as perfectly ordered, and any mixing of its elements on one kind of site, as in a solid solution, would usually lower the conductivity, and greatly if their masses differ widely.", "The conductivity is a mean over directions, for the perfect lattice as it is at 0 K, whether or not that survives to this temperature.", "The force constants were fitted to the forces in 140 randomly displaced supercells, with Born charges found by perturbation theory with r²SCAN.", "The strongest bonds set the cubic forces' share, which says little of a loosely held atom.", "The carriers' medians are weighted by the heat that each mode carries, and that of the free path needn't be the product of the other two. These medians follow whichever modes still carry the heat, so more scattering can raise them.", "Branches are counted from the lowest at each wavevector.", "The phonons' mesh has 1,210 wavevectors, and a listed mode's share of the heat is that of all its equivalent wavevectors together. The modes nearest Γ also stand for the longer waves that the mesh misses, so their shares, and those of the lowest frequencies, depend on the mesh.", "Tunnelling between branches is in the conductivity, and is left out of the shares of the heat and of the medians.", "The grains' walls are taken to scatter every phonon. The values by axis within one grain have the bulk crystal's tunnelling.", "Wavevectors q are in the reciprocal axes of the conventional cell.", "The remaining notes are on the crystal's structure and ground state.", "The gap in r²SCAN is typically 20 to 30% too narrow, by our tests."], "values": {"conductivity_W_per_m_K": 28, "conductivity_by_axis_W_per_m_K": {"a": 27, "b": 27, "c": 30}, "isotopically_pure_conductivity_W_per_m_K": 28, "conductivity_in_100_nm_grains_W_per_m_K": 17, "conductivity_by_axis_within_one_100_nm_grain_W_per_m_K": {"a": 17, "b": 17, "c": 16}, "frequency_below_which_heat_is_carried_in_100_nm_grains_cm-1": {"50%": 157, "90%": 288}, "percent_of_heat_by_the_lowest_three_branches_in_100_nm_grains": 60, "lattice_thermal_diffusivity_mm2_per_s": 11, "isochoric_heat_capacity_MJ_per_m3_K": 2.48, "heat_carriers": {"median_free_path_nm": 54, "median_speed_km_per_s": 4.4, "median_lifetime_ps": 11, "percent_of_heat_capacity_that_carries_half_the_heat": 2.5}, "frequency_below_which_heat_is_carried_cm-1": {"50%": 131, "90%": 268}, "percent_of_heat_by_frequency_cm-1": {"0 to 50": 7, "50 to 100": 25, "100 to 150": 30, "150 to 200": 13, "200 to 250": 11, "250 to 300": 9, "over 300": 4}, "percent_of_heat_by_branch": {"1": 29, "2": 21, "3": 21, "4": 4, "5": 4, "6": 4, "7 to 24": 16}, "modes_that_carry_the_most_heat": [{"branch": 3, "at": "q = (1/11, 0, 1/5)", "equivalent_wavevectors": 8, "frequency_cm-1": 86, "speed_km_per_s": 9.0, "lifetime_ps": 26, "percent_of_heat": 2.8}, {"branch": 3, "at": "q = (1/11, 0, 0)", "equivalent_wavevectors": 4, "frequency_cm-1": 50, "speed_km_per_s": 8.3, "lifetime_ps": 50, "percent_of_heat": 2.4}, {"branch": 1, "at": "q = (1/11, 0, 1/5)", "equivalent_wavevectors": 8, "frequency_cm-1": 38, "speed_km_per_s": 4.2, "lifetime_ps": 76, "percent_of_heat": 1.8}, {"branch": 3, "at": "q = (0, 0, 1/5)", "equivalent_wavevectors": 2, "frequency_cm-1": 56, "speed_km_per_s": 8.1, "lifetime_ps": 61, "percent_of_heat": 1.7}, {"branch": 2, "at": "q = (1/11, 1/11, 1/5)", "equivalent_wavevectors": 8, "frequency_cm-1": 55, "speed_km_per_s": 5.1, "lifetime_ps": 49, "percent_of_heat": 1.4}, {"branch": 1, "at": "q = (1/11, 0, 2/5)", "equivalent_wavevectors": 8, "frequency_cm-1": 74, "speed_km_per_s": 6.0, "lifetime_ps": 39, "percent_of_heat": 1.4}, {"branch": 3, "at": "q = (2/11, 1/11, 1/5)", "equivalent_wavevectors": 16, "frequency_cm-1": 141, "speed_km_per_s": 8.7, "lifetime_ps": 9.3, "percent_of_heat": 1.4}, {"branch": 1, "at": "q = (2/11, 1/11, 1/5)", "equivalent_wavevectors": 16, "frequency_cm-1": 71, "speed_km_per_s": 5.0, "lifetime_ps": 26, "percent_of_heat": 1.2}], "heat_capacity_weighted_anharmonic_linewidth_percent_of_frequency": 0.81, "cubic_forces_at_classical_thermal_displacements_percent_of_harmonic": 20, "four_phonon_percent_of_heat_carrying_phonons_scattering": 10, "tunnelling_percent_of_conductivity": 1}, "structure": {"cell": {"a": 5.015, "c": 9.68}, "sites": [["Al", "8d", 0.1762, 0.25, 0.125], ["C", "4a", 0, 0, 0], ["S", "4b", 0, 0, 0.5]], "relaxed_in": "r²SCAN", "starting_structure": "a calculated one from the Open Quantum Materials Database"}, "ground_state": {"method": "r²SCAN", "program": "dft", "energy_above_hull_meV_per_atom": 0, "magnetic_order": "none"}, "notes_on_the_results": {"notes": ["The conductivity would be 14% higher without four-phonon scattering, and 1% lower in the relaxation-time approximation.", "Our own correction for the longest sound waves, which phono3py's mesh samples poorly, gives 8% of the conductivity.", "By the fitted force constants, the lowest optical mode at Γ is 202 cm⁻¹, with 74% of its kinetic energy on Al and 25% on S; and the lowest mode of the waves that double the cell, at q = (1/2, 0, 1/2), is 150 cm⁻¹, with 68% of its kinetic energy on Al, 18% on S and 14% on C.", "A separate calculation of its harmonic spectrum, by frozen waves, found no imaginary mode at its own wavevectors."]}, "run_times": {"this_property": ["Drawing of randomly displaced supercells: 2 s on 4 vCPUs (Intel Xeon).", "r²SCAN single point, 58 runs (40 atoms): from 6 s (12 k-points) to 10 s (24 k-points) on 16 vCPUs, summing to 6.7 min.", "r²SCAN single point, 86 runs: from 7 s (24 atoms, 18 k-points) to 18 s (32 atoms, 18 k-points) on 4 vCPUs (AMD EPYC), summing to 16 min.", "r²SCAN DFPT permittivity and Born charges with their ground state (8 atoms, 128 k-points, further k-points of its own for the field's response): 10 s on 4 vCPUs (Intel Xeon 6975P-C).", "phono3py and FourPhonon, phonon Boltzmann transport with three-phonon scattering and randomly sampled four-phonon processes, after a fit of force constants to given forces (8 atoms, 1,210 three-phonon q-points): 2.9 min on 16 vCPUs (Intel Xeon).", "Together these used 3.6 vCPU-hours."]}}